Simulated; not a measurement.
{"formula": "MgWO4", "space_group": "C2/c", "property": "lattice thermal conductivity", "of": {"temperature_K": 300}, "method": {"name": "harmonic phonons by finite displacements in r²SCAN", "program": "Our DFT code for the forces and phonopy 4.13 for the interpolation, with our own scripts for the force constants and sums", "known_error": "In our tests of r²SCAN, 11 of 136 crystals with a measured structure had an imaginary mode, and in 7 crystals whose lowest mode was at 20i to 73i cm⁻¹, VASP's lay within 9 cm⁻¹ of it."}, "notes": ["Wavevectors q are in the reciprocal axes of the conventional cell.", "The values leave out spin–orbit coupling.", "The remaining notes are on the crystal's structure and ground state.", "In a wide-gap oxide of Ti, V, Nb, Ta, Mo or W, the gap in r²SCAN is typically 0 to 15% below the measured edge of absorption, by our tests."], "caution": "The crystal's structure or ground state is in some doubt; see the notes after the results.", "structure": {"cell": {"a": 10.778, "b": 5.69, "c": 4.845, "beta": 113.28}, "sites": [["Mg", "4c", 0.25, 0.25, 0], ["W", "4e", 0, 0.1932, 0.25], ["O", "8f", 0.1037, 0.0997, 0.653], ["O", "8f", 0.1249, 0.3759, 0.2068]], "relaxed_in": "r²SCAN", "starting_structure": "a calculated one from the Open Quantum Materials Database"}, "values": {"conductivity_W_per_m_K": null}, "ground_state": {"method": "r²SCAN", "program": "our DFT code", "energy_above_hull_meV_per_atom": 92, "magnetic_order": "none"}, "notes_on_the_results": {"notes": ["No conductivity was calculated, since the Boltzmann equation needs every phonon to be real.", "There are imaginary modes at 9 of the 9 wavevectors that were calculated. The lowest calculated mode is 141i cm⁻¹ at the zone-boundary point q = (1, 0, 0). It has 94% of its kinetic energy on Mg. Mg moves furthest. So the crystal would distort at 0 K, unless zero-point motion prevents it. Heat can make such a structure stable, which harmonic phonons can't show.", "The remaining notes are on the crystal's structure and ground state.", "The crystal lies 92 meV per atom above another structure of this formula, a measured one (COD 9013903) in space group P2/c."]}, "run_times": {"this_property": ["Our DFT code, r²SCAN single point, 91 runs: from 9 s (12 atoms, 64 k-points) to 36 s (24 atoms, 32 k-points) on 4 vCPUs, summing to 36 min.", "Our DFT code, r²SCAN single point, 37 runs (48 atoms, 16 k-points): 9 to 29 s each on 16 vCPUs, summing to 9.0 min.", "Our DFT code, r²SCAN DFPT permittivity and Born charges with their ground state (12 atoms, 72 k-points, further k-points of its own for the field's response): 12 s on 16 vCPUs (AMD EPYC).", "phonopy, phonon spectrum and thermal properties from given force constants (12 atoms): 22 s on 4 vCPUs (Intel Xeon).", "phonopy, phonon density of states from given force constants (12 atoms): 11 s on 4 vCPUs (Intel Xeon).", "Together these used 4.9 vCPU-hours."]}}